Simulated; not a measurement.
{"formula": "Hf2MoAl", "space_group": "P4/mmm", "property": "plasma frequency and Fermi velocity", "method": {"name": "r²SCAN", "program": "The DFT code and BoltzTraP2 26.3.1", "known_error": "In our tests on 28 metals, its plasma frequencies missed the measured ones by 13% in the median and were mostly too high, most of all in the magnets Fe and FeSn, at 1.7 and 2.6 times the measured."}, "notes": ["BoltzTraP2 interpolated the bands from 256 irreducible k-points. The sums over the Fermi surface are at 300 K, without spin–orbit coupling. The plasma frequency is Drude's, unscreened. All electrons are taken to have one mean free path λ, which isn't calculated. Correlations that make electrons heavier are left out."], "caution": "The crystal's structure or ground state is in some doubt; see the notes after the results.", "values": {"plasma_frequency_eV": 4.29, "rms_fermi_velocity_1e5_m_per_s": 5.07, "resistivity_times_mean_free_path_1e-16_ohm_m2": 14.0, "lowest_plasma_frequency_eV": 3.45, "highest_plasma_frequency_eV": 4.65, "resistivity_times_mean_free_path_along_best_axis_1e-16_ohm_m2": 11.9, "resistivity_times_mean_free_path_along_worst_axis_1e-16_ohm_m2": 21.8}, "structure": {"cell": {"a": 3.409, "c": 6.399}, "sites": [["Hf", "2g", 0, 0, 0.2374], ["Mo", "1c", 0.5, 0.5, 0], ["Al", "1d", 0.5, 0.5, 0.5]], "relaxed_in": "r²SCAN", "starting_structure": "a calculated one from the Open Quantum Materials Database"}, "ground_state": {"method": "r²SCAN", "program": "dft", "energy_above_hull_meV_per_atom": 0, "magnetic_order": "none"}, "notes_on_the_results": {"notes": ["The plasma frequency is 4.65 eV in the ab plane and 3.45 along c, with a root mean square of 4.29. On their own k-mesh, these sums have 0.51 states per eV and atom at the Fermi level.", "The resistivity times λ is 11.9 × 10⁻¹⁶ Ω m² in the ab plane and 21.8 along c, with a harmonic mean of 14.0.", "The remaining notes are on the crystal's structure and ground state.", "Learned potentials relaxed some other structures of this formula and put them higher, and DFT didn't calculate them, so one may still be lower."]}, "run_times": {"this_property": ["r²SCAN single point with band energies, 3 runs (4 atoms, 576 k-points): from 11 s (bands at 105 k-points) to 15 s (bands at 320 k-points) on 4 vCPUs (AMD EPYC), summing to 38 s.", "BoltzTraP2, band interpolation and Boltzmann transport, 2 runs (4 atoms, 5 bands): 6 s (256 irreducible k-points) and 7 s (105 irreducible k-points) on 4 vCPUs (AMD EPYC).", "Together these used 3.4 vCPU-minutes."]}}